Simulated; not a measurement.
{"formula": "Y3Ge2", "space_group": "P4/mbm", "property": "magnetic moments under pressure", "method": {"name": "r²SCAN, from cells of slightly less and more volume with the shape and atoms relaxed, at 0 K", "program": "dft", "known_error": "In our tests of r²SCAN on three strongly magnetic metals, the net moment's fall with pressure was within 12% of the measured one in two of them, but three times too small in YFe₂, and in 29 crystals whose d ln m/d ln V was 1 or more, another meta-GGA found no magnetic order in half, and typically differed by a factor of two in the rest."}, "caution": "Some of these results are doubtful; see the notes after them.", "values": {"log_moment_slope_with_log_volume": 0.03, "hydrostatic_bulk_modulus_GPa": 75.6}, "structure": {"cell": {"a": 7.587, "c": 4.255}, "sites": [["Y", "2a", 0, 0, 0], ["Y", "4h", 0.1726, 0.6726, 0.5], ["Ge", "4g", 0.376, 0.876, 0]], "relaxed_in": "r²SCAN", "starting_structure": "a calculated one from the Alexandria database"}, "ground_state": {"method": "r²SCAN", "program": "dft", "energy_above_hull_meV_per_atom": 80, "magnetic_order": "ferromagnetic", "kind_of_order_is_decided_in_this_method": false}, "notes_on_the_results": {"notes": ["With 2% less and more volume (steps of 0.02 in ln V), and the shape and atoms relaxed, in the same magnetic order, the pressure changes by +1.57 and −1.45 GPa, which is a bulk modulus of 75.6 GPa. Each 1% of volume changes a by 0.31% and c by 0.37%.", "The integral of the spin density's size, which is 0.14 μB per atom, changes by +0.05% when squeezed and by +0.18% when stretched, so d ln m/d ln V is 0.03. The net moment changes by +0.001 and +0.001 μB per formula unit.", "Its elastic constants didn't settle whether the structure is mechanically stable, and these results are for it with its symmetry kept.", "The remaining notes are on the crystal's structure and ground state.", "The magnetic order is undecided, since a rougher run with opposed spins, which are slight within the atomic spheres, ended near or below parallel spins and wasn't followed up. DFT often gives a metal weak moments that the real one lacks, so this one's may not be real."]}, "run_times": {"this_property": ["r²SCAN relaxation in a fixed cell, 5 runs (10 atoms, 350 k-points, spin-polarised): from 20 s (2 steps) to 33 s (3 steps) on 16 vCPUs (AMD EPYC), summing to 2.1 min."]}}